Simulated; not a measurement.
{"formula": "Sc3RhIn3Sn2", "space_group": "P-62m", "property": "optical response and colour of a metal", "method": {"name": "r²SCAN", "program": "dft", "known_error": "In our tests on 21 metals, its reflectance near 633 nm missed the measured one by 4 percentage points in the median, but by 19 to 28 in copper, TiN and AuAl₂, and in an earlier test by 38 in VN."}, "notes": ["The spectrum is that of independent particles, without local fields or spin–orbit coupling. The free electrons' damping isn't calculated, but taken as 0.1 eV. The transitions between bands are smeared by 0.1 eV, and their lifetimes, which would smooth peaks and dips, are left out.", "A reflectance is a flat surface's at normal incidence, and the colour is that of its mirror reflection in daylight. They and ε are means over polarisations. The film is free-standing and has that mean ε, and the sunlight is AM1.5G. The sphere is far smaller than the wavelength, and a value for a range is a mean over photon energy. The dip is the lowest clear local minimum from 390 to 750 nm, and its place is only rough.", "The lowest plasmon is taken as the first energy at which ε₁ rises through zero with an ε₂ under 2, or under 5 if that zero is sharp. The strongest peak of energy loss can lie far higher. Over 8 eV ε₁ often grazes zero, so the plasmon can be many eV wide, and another zero could have counted. Its energy hasn't been tested against measurement."], "structure": {"cell": {"a": 7.359, "c": 4.205}, "sites": [["Sc", "3f", 0.3866, 0, 0], ["Rh", "1a", 0, 0, 0], ["In", "3g", 0.7603, 0, 0.5], ["Sn", "2d", "1/3", "2/3", 0.5]], "relaxed_in": "r²SCAN", "starting_structure": "a calculated one from the Alexandria database"}, "values": {"unscreened_plasma_energy_of_free_electrons_eV": 2.88, "least_unscreened_plasma_energy_over_polarisations_eV": 2.82, "polarisation_of_plasmon_and_onset": "none, as they are those of the mean ε", "lowest_plasmon_eV": 13.53, "interband_onset_eV": null, "reflectance_percent": {"450 nm": 51, "550 nm": 52, "633 nm": 49, "650 nm": 50}, "permittivity_at_633_nm": {"ε1": 8.2, "ε2": 19}, "dip_in_reflectance": {"wavelength_nm": 600, "reflectance_percent": 44}, "interband_ε2": {"0.5 eV": 11, "0.75 eV": 13, "1 eV": 21, "1.25 eV": 19, "1.5 eV": 24, "2 eV": 17, "3 eV": 23, "5 eV": 8.3}, "colour_CIELAB": {"L*": 76, "a*": -4, "b*": -2, "C*": 5}, "sunlight_absorbed_by_an_opaque_piece_percent": 49, "daylight_through_a_10_nm_film_percent": 20, "width_of_hyperbolic_range_eV": 0.0, "absorption_of_a_small_sphere_in_water_um2_per_um3": {"400 to 700 nm": 9.5, "700 to 1350 nm": 3.8}, "mean_interband_ε2_from_800_to_2500_nm": 18}, "ground_state": {"method": "r²SCAN", "program": "dft", "energy_above_hull_meV_per_atom": 30, "magnetic_order": "none"}, "notes_on_the_results": {"notes": ["The free electrons' plasma energy is 2.88 eV (2.9 across c and 2.8 along c). The mean ε₁ first rises through zero at 0.57 eV, but with an ε₂ of 15 that is too damped to count as a plasmon. The lowest zero that is sharp, or has little loss, is the plasmon at 13.53 eV.", "Up to 8 eV, the mean ε₂ of the transitions between bands has local peaks of 24 at 1.6 eV and 25 at 2.4 eV. It is already over 1 at 0.3 eV, the lowest energy that is looked at, so no onset is given. A clear window, in which it stays under 1 just above the plasmon, is looked for only where the plasmon lies under 5 eV.", "At 633 nm, depending on the polarisation, it reflects 48% across c and 50% along c, a contrast of 2 points.", "Between 0.5 and 5 eV, a small sphere of it in water absorbs with its most prominent peak at 2.01 eV, where its cross-section for each volume is 8.9 μm² per μm³ and ε is 2.4 + 13i for the polarisation that absorbs most. By 5 eV that cross-section has risen further, to 62. The sphere's plasmon needs ε₁ near −3.5 and a small ε₂.", "From 3.03 eV to 3.15 eV, ε₁ is negative for one polarisation and positive for another. But to count as hyperbolic it has to be larger in size than ε₂ in both, and no such range is 0.05 eV wide. Within that stretch it comes nearest at 3.09 eV, where ε is 2.1 + 25i across c and −1.7 + 20i along c."]}, "run_times": {"this_property": ["r²SCAN single point with independent-particle optics (9 atoms, 360 k-points, 137 bands, k·p interpolation between the k-points): 1.9 min on 4 vCPUs (Intel Xeon)."]}}